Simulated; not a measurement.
{"step": "Ir(acac)(CO)2* → Ir(CO)2* + acac*", "covered_by": "O*, 14 in the cell, or 7.7 a nm²", "abbreviations": {"acac": "acetylacetonate, C5H7O2"}, "face": "Ir(211)", "about": "Part of a network of reactions for the thermal atomic layer deposition of Ir on itself. The slab was cut from the crystal at rev-vdW-DF2's lattice (a = 3.859 Å), and is 8.5 Å thick, with its lowest 50% of atoms held. It has (111) terraces three atoms wide, between (100) steps. In rev-vdW-DF2's tests of this slab with Cl, CO and an adatom, a finer k-mesh than the energies' moved an energy of adsorption by up to 0.008 eV (0.4%), a wider cell (where the site was the same) by 0.009 eV (0.5%), and more held layers by 0.02 eV (1.2%), where the percentages are of those energies' mean size.", "method": "Plane-wave PAW DFT in our DFT code. rev-vdW-DF2 made the structures and vibrations, from starts that learned potentials proposed, and r²SCAN+rVV10, optB88-vdW and RPBE are single points on those structures. optB88-vdW is close kin to rev-vdW-DF2, so their agreement shows little. RPBE has no dispersion, so it binds large fragments too weakly, to the slab and to each other. A star marks what is adsorbed. Energies are electronic, with no zero-point energy unless they say so. PET-MAD ran with D3 dispersion. The slab is Ir120, with its lowest 60 atoms held, in a cell of 1.82 nm² by 25 Å, with a dipole correction. Its k-mesh is 2×2 shifted for structures and 2×2 shifted for energies, which are extrapolated from a Gaussian smearing of 0.2 eV. Each energy had a search for lower electronic states. rev-vdW-DF2's also tested for a magnet, and the other methods have spin only where it found one. In a bond or a structure the slab's atoms are marked (s) and the layer's (l), and z is from the slab's highest atom under the layer alone. Atoms count as bonded within 1.22 times the sum of their covalent radii plus 0.1 Å, and hollows of different stacking aren't told apart. Wavenumbers are with the slab held still, so by the reduced mass the stretch of a bond to one of its atoms is too low, by up to about half where that atom is much the lighter. The layer is held still too, so the stretch of a heavy atom's bond to one of its light atoms can be several times too low. The layer's copies are spectators, and whatever the equation names is added to them. Every structure has that same count, which stay whole on the slab but are arranged anew, and its energy is taken against the layer alone, as its own search arranged it, which needn't be the lowest way. What is added can squeeze the spectators into the rest of a small cell, which can cost more than on a wide face at this coverage. Only a metal atom that is added, bare or in a complex, may bond to spectators, and not if one of its ligands is their like. Any other bond to one counts as another species, and so as another step. Whether such a layer would form, or last at a process's temperature, isn't tested here. Each reactant and product is at its lowest found, in a cell of its own with the whole layer. But Ir(acac)(CO)2* was sought by landing the free molecule, so a lower form may lie behind a barrier. A path may pass through such a form, and the values still count from the given one.", "the_layer_alone_in_rev-vdW-DF2": {"copies_by_their_bonds": {"O to 2 Ir": 10, "O to 3 Ir": 4}}, "search": "The learned potential PET-MAD began 32 scans, tried tops in 64 further arrangements of the spectators, and refined the lowest. DFT tried 3 of its lowest paths, and a lower one may exist. Moves between sites, of the spectators too, are taken to be faster than the step.", "known_errors": ["Against 15 barriers of small molecules on Ru, Rh, Ir and NiAl, derived from measurements (three are those of functionals that match molecular beams, one of them RPBE), the mean absolute error was 0.41 eV (46% of the mean size) in rev-vdW-DF2, 0.50 (55%) in r²SCAN+rVV10, 0.35 (39%) in optB88-vdW and 0.16 (18%) in RPBE. On average rev-vdW-DF2 put the 7 from the gas 0.56 eV (77%) too low, the 5 splittings on the surface 0.29 eV (31%) too low and the 3 recombinations 0.28 eV (22%) too high. In rev-vdW-DF2, 29 differences between them of over 0.2 eV (0.87 on average) were 58% off, and 86% had the right sign. So rev-vdW-DF2 missed our pass mark (0.2 eV and 25%, with differences under 50% off and 85% right in sign). RPBE met it. Trends between faces are barely tested. No measured case had a halogen, a precursor or a large ligand, or was on Mo or a silicide.", "In all 26 whole reactions that were checked against tabulated enthalpies (of metal halides, carbonyls and RuO₄), all four methods put the way from the gaseous precursor to the film too far uphill, by a mean 1.6 to 1.9 eV a molecule (47% to 57% of the mean size). Their spread doesn't show this error, and how it's shared among the steps is unknown.", "That check is of clean faces. Among spectators only two values were checked, water's binding among O on Ru and CO's barrier to burning among O on Rh (with 0.44 of a layer, against the measured 0.5), and the mean absolute error was 0.18 eV (20% of the mean size) in rev-vdW-DF2, 0.33 (37%) in r²SCAN+rVV10, 0.18 (21%) in optB88-vdW and 0.27 (30%) in RPBE. These are too few for a pass.", "A lower arrangement may exist. A fragment that is no step's reactant has seldom had such a start.", "Of 161 random states and tops on covered faces, a search twice as long from another seed found one lower by over 0.1 eV for 29 (18%), by 1.12 eV at most, and only a higher one for 25. It found one for 1 of the 2 that had none.", "In 14 random cases with no spin in the narrower cells, VASP's r²SCAN+rVV10 gave the saddles' heights over their two ends within 0.008 eV of this program's on average (1.0% of their mean size), and 0.04 eV at worst."], "outcome": "The top is a saddle that was converged on DFT's forces, with a negative curvature along its mode. DFT relaxations from its two sides gave the structures before and after it. Those could stop at 0.05 eV/Å, so either may be a shelf and no true minimum.", "top_above_the_reactants_eV": {"covered": {"rev-vdW-DF2": 0.74, "r²SCAN+rVV10": 0.85, "optB88-vdW": 0.71, "RPBE": 0.58, "range": "0.27 eV, 38% of their mean size (0.14 eV without RPBE)"}, "clean": {"rev-vdW-DF2": 0.06, "r²SCAN+rVV10": 0.1, "optB88-vdW": 0.04, "RPBE": -0.08}}, "top_above_the_free_molecule_eV": {"covered": {"rev-vdW-DF2": -0.6, "r²SCAN+rVV10": -1.41, "optB88-vdW": -0.53, "RPBE": 2.54, "range": "3.95 eV, 311% of their mean size (0.88 eV without RPBE)", "signs": "differ, but only by RPBE's"}, "clean": {"rev-vdW-DF2": -4.3, "r²SCAN+rVV10": -4.99, "optB88-vdW": -4.21, "RPBE": -2.05}}, "rise_of_the_top_from_the_clean_face_eV": {"rev-vdW-DF2": 3.7, "r²SCAN+rVV10": 3.59, "optB88-vdW": 3.68, "RPBE": 4.59, "range": "1.00 eV, 26% of their mean size (0.11 eV without RPBE)", "signs": "agree"}, "entrance": "PET-MAD pressed the molecule through the layer onto the slab and lifted it off in several ways, and DFT relaxed only the highest point of the lowest one or two, with the height of its centre held and springs that keep its bonds from stretching far, which can raise it. A point whose layer then moved by over 0.8 Å is passed over, so the easiest way in may be lower. It lay 3.7 Å from the slab, and at -0.56 eV against the free molecule in rev-vdW-DF2. So no clear barrier over the gas was seen, but the potential may hide one further in. The layer moved by up to 0.3 Å in that relaxation, so a point further in may lie higher.", "rates": {"about": "By transition-state theory, at kT/h over the highest in free energy of the top and the two sides, with no tunnelling, diffusion or count of equivalent paths. Where two fragments meet, a constant is per site, and is to be multiplied by both coverages. The adsorbate's atoms vibrate harmonically on a rigid slab, with imaginary modes and those under 50 cm⁻¹ raised to that, which understates the entropy of what is loosely bound. They leave out the layer's own vibrations and the entropy of its arrangements. The products apart have no energy here, so no rise to them is counted.", "°C": [200, 300, 400], "forward": {"rev-vdW-DF2_zero_point_change_to_the_top_eV": -0.04, "rev-vdW-DF2_prefactor_over_the_top_at_300_°C_per_s": "2.4e+13", "log10_rate_constant_per_s": {"rev-vdW-DF2": [5.9, 7.2, 8.2], "r²SCAN+rVV10": [4.7, 6.3, 7.4], "optB88-vdW": [6.1, 7.5, 8.4], "RPBE": [7.6, 8.6, 9.4], "range": [2.9, 2.3, 2.0], "range_without_RPBE": [1.4, 1.2, 1.0]}}, "from_the_gas": {"about": "Of an ideal gas that is trapped at every collision, and then either leaves or takes this step, on 15 sites a nm². It assumes a free way to where the path begins, which may be a ready hole in the layer, so the real chance may be orders of magnitude lower.", "collisions_per_site_and_s_at_10_Pa": [4300.0, 3900.0, 3600.0], "log10_chance_per_collision_if_the_way_in_is_free": {"rev-vdW-DF2": [-0.1, -0.5, -1.1], "r²SCAN+rVV10": [0.0, 0.0, 0.0], "optB88-vdW": [-0.4, -1.1, -1.6], "RPBE": [-32.8, -28.0, -24.6], "range": [32.8, 28.0, 24.6], "range_without_RPBE": [0.4, 1.1, 1.6]}}}, "in_rev-vdW-DF2": {"apart": {"Ir(acac)(CO)2*": "Ir to 5 Ir; O to 1 Ir; C to 1 Ir (×2)"}, "along_the_path": {"before": {"eV_against_the_top_on_the_structures_mesh": -0.73, "parting_Ir1–O15_Å": 2.14, "bonded": "Ir to 5 Ir; O to 1 Ir; C to 1 Ir (×2)"}, "top": {"eV_against_the_top_on_the_structures_mesh": 0.0, "parting_Ir1–O15_Å": 2.73, "bonded": "Ir to 5 Ir; O to 1 Ir; C to 1 Ir (×2)"}, "after": {"eV_against_the_top_on_the_structures_mesh": -0.38, "parting_Ir1–O15_Å": 3.46, "bonded": "Ir to 5 Ir; O to 1 Ir; C to 1 Ir"}}, "at_the_top": {"bonds_to_the_slab_Å": {"Ir1–Ir(s)": [2.62, 2.68, 2.74, 2.74, 2.86], "O7–Ir(s)": [2.08], "C8–Ir(s)": [2.17], "C16–Ir(s)": [2.19]}, "own_bonds_Å": {"C2–C6": 1.49, "C6–O7": 1.27, "C6–C8": 1.47, "C8–C10": 1.53, "C10–C11": 1.5, "C10–O15": 1.23, "Ir1–C16": 1.95, "C16–O17": 1.17, "Ir1–C18": 1.89, "C18–O19": 1.15}, "bader_charge_e": -0.05, "bader_charges_e": {"Ir1": 0.37, "C2": 0.0, "C6": 0.78, "O7": -1.06, "C8": -0.15, "C10": 0.93, "C11": 0.0, "O15": -1.08, "C16": 0.87, "O17": -1.04, "C18": 0.96, "O19": -1.06}, "work_function_eV": {"the_layer_alone": 6.82, "with_it": 5.96}, "wavenumbers_cm-1": "130i 33 46 70 76 80 95 101 108 122 125 136 138 141 178 232 268 299 316 340 365 403 443 480 481 495 505 545 587 644 751 908 919 955 983 1001 1039 1151 1176 1306 1328 1337 1387 1395 1408 1413 1477 1598 1872 1989 2917 2941 2989 2997 2999 3060 3060", "to_the_nearest_spectators_Å": ["H4–O(l) 2.44", "C16–O(l) 2.84", "O19–O(l) 2.95"], "structure_Å": "Ir1 0.00 0.00 0.74; C2 -5.24 1.93 3.11; H3 -5.89 2.79 3.28; H4 -5.81 1.16 2.55; H5 -4.93 1.46 4.06; C6 -4.05 2.30 2.29; O7 -4.01 3.48 1.80; C8 -2.94 1.37 2.09; H9 -3.17 0.37 2.48; C10 -1.65 1.83 2.76; C11 -1.35 3.28 3.02; H12 -2.12 3.73 3.67; H13 -0.37 3.35 3.51; H14 -1.33 3.85 2.08; O15 -0.87 0.96 3.15; C16 -0.60 -1.59 1.68; O17 -0.48 -2.34 2.58; C18 1.44 0.52 1.84; O19 2.21 0.76 2.68; Ir(s) 0.24 -1.12 -1.62; Ir(s) -0.31 1.54 -1.50; Ir(s) 2.16 0.62 -0.83; Ir(s) -2.53 1.10 -0.03; Ir(s) -1.97 -1.65 -0.02; Ir(s) -3.19 3.73 -0.09; O(l) -5.86 0.49 0.21; O(l) -2.88 -3.15 1.02; O(l) 4.74 1.16 1.23"}}, "notes": ["Where a top lies below the reactants or the products, the barrier is only the rise to the higher of those.", "In RPBE the reactant lies above the free molecule at this structure, so barriers and rates from that state mean little there."], "doubts": ["Some of these results are doubtful; see the notes after them."], "notes_on_the_results": {"doubts": ["In rev-vdW-DF2 3 of 7 starts of Ir(acac)(CO)2* didn't stay as they were. The lowest of those became Ir(acac)(CO)* + CO*, 1.26 eV below the given state, which may be short-lived.", "On PET-MAD 10 of 56 starts of Ir(acac)(CO)2* broke up, so it may split where it reaches the slab, as most of those starts put it in a ready hole in the layer. Its state is only the lowest that stayed whole."]}, "run_times": ["a search for a fragment's layers with the learned potential PET-MAD (158 atoms): 4,424 s on 16 vCPUs (AMD EPYC).", "anneals by molecular dynamics, and relaxations with a learned potential, and not DFT (134 atoms): 85 s on one shared H100.", "relaxations with a learned potential, and not DFT (134 atoms): 1 s on one shared H100.", "rev-vdW-DF2 relaxation of a slab in our DFT code, 4 runs (134 atoms): 183 to 268 s each on 16 vCPUs (AMD EPYC, Intel Xeon).", "rev-vdW-DF2 single point on a slab in our DFT code, with a search for lower electronic states, 3 runs (134 to 153 atoms): 117 to 1,416 s each on 16 vCPUs (AMD EPYC, Intel Xeon).", "a search for a fragment's poses with the learned potential PET-MAD (139 atoms): 2,344 s on 16 vCPUs (Intel Xeon).", "a search for a step's saddles with the learned potential PET-MAD, 2 runs (139 to 153 atoms): 1,963 to 2,800 s each on 16 vCPUs (AMD EPYC).", "a search for a fragment's poses among spectators with the learned potential PET-MAD (153 atoms): 2,388 s on 16 vCPUs (AMD EPYC).", "rev-vdW-DF2 search for a saddle and its ends in our DFT code, with the learned potential PET-MAD choosing the steps (153 atoms): 3,264 s on 16 vCPUs (AMD EPYC).", "r²SCAN+rVV10 single point on a slab in our DFT code, with a search for lower electronic states, 2 runs (134 to 153 atoms): 339 to 521 s each on 16 vCPUs (AMD EPYC, Intel Xeon).", "optB88-vdW single point on a slab in our DFT code, with a search for lower electronic states, 2 runs (134 to 153 atoms): 153 to 267 s each on 16 vCPUs (Intel Xeon).", "RPBE single point on a slab in our DFT code, with a search for lower electronic states, 2 runs (134 to 153 atoms): 89 to 170 s each on 16 vCPUs (AMD EPYC, Intel Xeon).", "rev-vdW-DF2 force constants of an adsorbate by finite differences in our DFT code, 4 runs (153 atoms): 1,070 to 1,963 s each on 16 vCPUs (AMD EPYC, Intel Xeon)."]}